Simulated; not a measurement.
{"material": "amorphous Ge₃₇As₃₀S₃₃", "nominal_atomic_percent": {"As": 30.0, "Ge": 37.0, "S": 33.0}, "how_its_cells_were_made": "A learned potential (a NEP) cooled 6 melts of about 100 atoms (starting temperature 1200 K) at 0.7 K/ps, under 0.3 GPa, and another, PET-MAD, annealed them. VASP, in r²SCAN+rVV10 without spin, then relaxed each glass's atoms and volume at 0 K. The melts were cooled under a load, which was chosen to bring six trial glasses near their measured densities. So fast a quench leaves more disorder than a real glass has, and the composition may really crystallise or unmix.", "cell": "Number 6 of 6. One cell's values scatter about the glass's.", "atoms_in_the_cell": {"As": 30, "Ge": 37, "S": 33}, "structure": {"method": "A learned potential's quench, last relaxed in r²SCAN+rVV10 by our DFT code.", "cubic_cell_side_angstrom": 13.424, "positions_angstrom": {"As": [[8.6, 8.26, 11.96], [7.69, 6.0, 12.17], [10.75, 6.61, 5.49], [2.79, 2.12, 5.28], [1.25, 0.29, 5.5], [12.98, 6.84, 6.58], [11.58, 5.28, 12.79], [12.31, 9.27, 6.68], [10.1, 12.9, 10.21], [2.51, 1.5, 0.97], [6.03, 8.77, 1.58], [8.4, 1.77, 4.68], [0.27, 1.26, 11.57], [9.37, 4.49, 0.03], [11.9, 2.4, 10.28], [3.02, 5.56, 10.45], [6.3, 2.61, 5.69], [9.94, 8.45, 6.89], [8.74, 9.94, 5.34], [3.21, 3.43, 11.67], [0.05, 4.32, 10.14], [12.76, 8.03, 10.4], [7.07, 6.58, 4.57], [3.99, 7.52, 11.69], [9.63, 2.88, 11.55], [9.76, 10.64, 9.31], [8.59, 12.56, 12.14], [7.01, 5.14, 9.3], [6.99, 7.47, 8.51], [1.17, 3.08, 13.05]], "Ge": [[6.05, 4.42, 4.03], [6.89, 3.89, 1.74], [5.03, 8.51, 9.65], [3.79, 5.0, 3.22], [6.92, 0.76, 11.21], [12.71, 1.37, 4.39], [0.09, 11.31, 2.04], [12.42, 6.6, 1.23], [10.43, 9.87, 3.52], [1.35, 7.85, 3.01], [4.77, 1.95, 13.24], [12.31, 6.13, 8.9], [10.62, 13.28, 4.36], [2.32, 2.91, 3.0], [7.64, 0.42, 2.6], [8.44, 8.74, 0.97], [5.32, 12.42, 8.88], [5.7, 7.1, 6.51], [1.82, 11.79, 3.9], [2.86, 1.74, 9.77], [8.8, 5.09, 5.55], [8.28, 0.72, 9.03], [1.03, 8.25, 12.57], [7.68, 3.83, 7.32], [12.22, 0.15, 13.16], [0.93, 3.99, 5.63], [5.71, 6.87, 13.42], [3.52, 10.01, 6.8], [11.04, 7.48, 3.14], [10.73, 7.14, 11.41], [3.44, 10.83, 0.93], [9.4, 11.61, 7.06], [13.31, 1.35, 7.95], [12.19, 9.99, 9.04], [9.9, 0.96, 13.08], [4.68, 4.73, 8.82], [0.67, 10.69, 11.85]], "S": [[9.3, 2.47, 8.06], [5.74, 1.83, 1.99], [12.48, 8.66, 0.43], [5.9, 10.53, 10.03], [9.43, 1.63, 1.7], [6.76, 2.78, 12.16], [5.53, 10.44, 0.12], [12.11, 11.24, 3.96], [9.47, 3.71, 3.93], [10.15, 5.94, 9.5], [9.13, 6.88, 2.08], [5.36, 9.24, 5.86], [11.09, 12.98, 6.67], [4.73, 2.51, 8.65], [1.85, 9.94, 5.31], [3.27, 6.98, 4.01], [13.2, 0.2, 1.76], [4.74, 5.05, 1.0], [4.89, 0.09, 11.91], [12.39, 2.77, 6.31], [9.47, 10.61, 1.64], [1.35, 3.33, 8.52], [1.06, 5.95, 1.62], [2.26, 12.02, 12.81], [3.84, 11.96, 2.83], [3.02, 8.74, 8.59], [0.46, 11.36, 9.65], [3.77, 12.15, 7.24], [7.47, 12.85, 7.3], [2.66, 8.76, 1.14], [0.02, 3.29, 3.28], [12.05, 11.42, 12.63], [4.01, 5.63, 6.85]]}}, "density": {"method": "The volume that VASP's r²SCAN+rVV10 gave after the learned potential's quench.", "known_error": "It was about 4% under the measured density in 32 chalcogenide glasses and films.", "g_per_cm3": 4.11}, "thermal_conductivity": {"method": "Calculated by the harmonic theory of Allen and Feldman, in r²SCAN+rVV10 without spin, by our plane-wave PAW DFT code. That relaxed the cell's atoms again at its volume, to 0.003 eV/Å, and found its force constants by perturbation theory, at 300 eV and Γ. They were interpolated to 4×4×4 wavevectors, with the long-ranged forces of the Born charges. A mode's diffusivity sums its couplings to the others by the heat flux, and we gave that sum's delta function a Gaussian's standard deviation of 0.57 meV, which is four spacings of the lower half of the modes. The modes have Bose–Einstein statistics, and the structure is frozen at every temperature. Anharmonicity, the long free paths of sound waves, any electrons' heat and a film's interfaces are left out.", "known_error": "It usually reads low, and it failed its check on changes. For about 35 chalcogenide glasses and films at room temperature, it gave a median of about 0.75 of the measured value, and 0.6 to 1.15 for eight in ten. Most bulk selenides read about 0.7, as did Ge₂Sb₂Te₅, the best-measured film, while one laboratory's films and two Te-rich glasses mostly read high. It followed the changes among bulk Ge–Ga–Se glasses, but among like tellurides it did worse than assuming none. Other temperatures are unchecked, and many such glasses soften or crystallise below 600 K.", "at_300_k_w_per_m_k": 0.235, "along_x_y_and_z_at_300_k_w_per_m_k": [0.231, 0.198, 0.275], "by_temperature_w_per_m_k": {"100 K": 0.198, "150 K": 0.218, "200 K": 0.227, "250 K": 0.232, "300 K": 0.235, "400 K": 0.238, "500 K": 0.239, "600 K": 0.24}}, "dielectric_response": {"method": "Perturbation theory in r²SCAN+rVV10 by our DFT code, on one shifted k-point, with the ions' part from the harmonic modes at Γ. One soft mode can dominate that part in a cell.", "known_error": "These weren't checked against measurements, and defect levels in a quenched cell's gap can inflate them. In 99 chalcogenide cells the electronic constant was a median 6% above that of a method in VASP, and the static one 9%. In this cell, the program warned that the k-points may be too few for this response.", "electronic_dielectric_constant": 11.5, "static_dielectric_constant": 18.2, "mean_born_charges_e": {"As": -0.29, "Ge": 2.12, "S": -2.12}}, "run_times": ["r²SCAN+rVV10 relaxation, perturbation theory with a field and Allen–Feldman sums in our DFT code (100 atoms): 659 s on 16 vCPUs (AMD EPYC)."]}